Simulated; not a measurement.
{"material": "amorphous Si₅₆Ge₂₄Al₂₀ oxide", "nominal_atomic_percent": {"Al": 6.9, "Ge": 8.28, "O": 65.52, "Si": 19.31}, "how_its_cells_were_made": "The learned potential PET-MAD-S 1.6 cooled 6 melts of about 100 atoms (starting temperature 3800 to 4400 K) at 84 to 97 K/ps, with its pressure corrected to DFT's, to 45% of their starting temperature, and then to 300 K in a few ps. VASP, in r²SCAN+rVV10 without spin, then relaxed each glass's atoms and volume at 0 K. Springs kept the hot anions from pairing. So fast a quench leaves more disorder than a real glass has, and the composition may really crystallise or unmix.", "cell": "Number 1 of 6. One cell's values scatter about the glass's.", "atoms_in_the_cell": {"Al": 6, "Ge": 8, "O": 63, "Si": 19}, "structure": {"method": "A learned potential's quench, last relaxed in r²SCAN+rVV10 by our DFT code.", "cubic_cell_side_angstrom": 11.313, "positions_angstrom": {"Al": [[4.14, 5.15, 5.87], [2.34, 0.98, 8.54], [6.68, 3.11, 1.09], [9.95, 9.38, 5.41], [10.31, 6.31, 1.78], [7.9, 7.91, 0.65]], "Ge": [[8.54, 2.58, 7.1], [3.41, 8.24, 6.52], [0.8, 10.92, 1.21], [2.31, 2.47, 5.92], [7.5, 1.12, 2.71], [9.95, 3.12, 1.23], [1.17, 2.28, 2.9], [4.29, 7.26, 2.81]], "O": [[3.81, 6.87, 5.55], [9.38, 7.23, 8.22], [8.34, 6.62, 1.89], [0.9, 1.62, 9.22], [10.16, 7.72, 5.84], [8.5, 9.94, 6.17], [0.01, 8.5, 9.46], [1.75, 9.64, 1.94], [8.23, 3.5, 8.54], [7.73, 5.07, 3.89], [3.2, 5.97, 3.28], [8.33, 2.56, 1.68], [6.03, 1.77, 2.06], [8.54, 0.92, 7.52], [0.59, 5.89, 2.42], [2.32, 9.44, 5.9], [6.8, 5.43, 9.61], [1.28, 3.61, 6.73], [10.89, 5.49, 6.93], [2.57, 7.5, 7.88], [9.95, 4.82, 0.94], [6.75, 3.0, 10.71], [3.28, 2.39, 7.86], [9.25, 9.88, 8.66], [6.41, 4.71, 1.63], [6.54, 7.85, 8.65], [5.1, 9.6, 9.81], [10.49, 10.77, 1.81], [4.74, 9.15, 7.14], [7.58, 3.18, 5.77], [8.24, 9.41, 1.5], [5.96, 6.9, 3.04], [3.7, 5.05, 7.74], [2.73, 5.3, 0.84], [5.84, 5.14, 5.75], [1.37, 10.44, 8.26], [10.33, 2.27, 11.06], [8.36, 5.71, 6.33], [10.15, 2.92, 6.59], [10.79, 2.66, 2.69], [1.53, 1.72, 4.5], [8.98, 8.06, 10.62], [3.42, 0.3, 9.7], [2.12, 3.71, 2.74], [11.01, 3.85, 8.93], [1.55, 1.11, 1.64], [3.67, 3.81, 10.09], [0.6, 10.73, 10.8], [3.96, 10.38, 0.74], [4.0, 8.99, 3.26], [5.65, 3.39, 8.37], [2.55, 9.15, 10.19], [1.99, 5.71, 9.67], [10.5, 8.05, 1.61], [11.23, 10.45, 5.94], [4.45, 6.66, 9.65], [3.66, 7.77, 1.21], [6.39, 7.4, 11.31], [3.57, 3.56, 5.39], [1.2, 3.55, 11.05], [9.61, 9.29, 3.74], [2.09, 0.73, 6.69], [6.75, 10.47, 8.06]], "Si": [[7.08, 5.78, 2.59], [3.32, 9.29, 1.76], [3.17, 6.33, 8.77], [1.35, 10.55, 6.58], [9.67, 6.53, 6.79], [8.28, 10.65, 7.58], [4.08, 3.58, 8.54], [2.4, 4.58, 10.77], [7.36, 4.79, 5.45], [0.18, 2.77, 10.03], [5.77, 9.26, 8.39], [11.15, 3.96, 7.32], [2.07, 5.26, 2.32], [6.07, 6.84, 9.85], [1.1, 9.65, 9.69], [9.71, 8.43, 9.25], [9.73, 9.37, 2.16], [3.77, 10.25, 10.43], [6.88, 3.83, 9.37]]}}, "density": {"method": "The volume that VASP's r²SCAN+rVV10 gave after the learned potential's quench.", "known_error": "It was 4% from the measured density (root mean square) in 45 oxide glasses and dense films.", "g_per_cm3": 2.62}, "thermal_conductivity": {"method": "Calculated by the harmonic theory of Allen and Feldman, in r²SCAN+rVV10 without spin, by our plane-wave PAW DFT code. That relaxed the cell's atoms again at its volume, to 0.003 eV/Å, and found its force constants by perturbation theory, at 500 eV and Γ. They were interpolated to 4×4×4 wavevectors. The long-ranged forces of the Born charges are left out in this cell, where the filled and empty levels at that k-point, which may be a defect's, lie within 0.5 eV, and the levels there are smeared by 0.05 eV. A mode's diffusivity sums its couplings to the others by the heat flux, and we gave that sum's delta function a Gaussian's standard deviation of 1.4 meV, which is four spacings of the lower half of the modes. The modes have Bose–Einstein statistics, and the structure is frozen at every temperature. Anharmonicity, the long free paths of sound waves, any electrons' heat and a film's interfaces are left out.", "known_error": "It usually reads low, and it failed its check on films. For about 55 bulk oxide glasses at room temperature, it gave a median 0.8 of the measured value, and 0.65 to 1.1 for eight in ten. About a quarter of those were measured as diffusivities, which we multiplied by our own heat capacities. For 19 oxide and nitride films the median was 0.8 too, but that range was 0.5 to 1.6, and it predicted the changes between one laboratory's films no better than assuming none. In–Zn and In–Ga–Zn oxides read 0.45 to 0.75, and no oxide of Hf or Zr could be checked. Other temperatures are nearly unchecked, and the cold values can be much lower still, as Si₃N₄'s was at 100 K.", "at_300_k_w_per_m_k": 0.697, "along_x_y_and_z_at_300_k_w_per_m_k": [0.674, 0.732, 0.686], "by_temperature_w_per_m_k": {"100 K": 0.411, "150 K": 0.536, "200 K": 0.613, "250 K": 0.663, "300 K": 0.697, "400 K": 0.74, "500 K": 0.764, "600 K": 0.78}}, "run_times": ["r²SCAN+rVV10 relaxation, perturbation theory and Allen–Feldman sums in our DFT code (96 atoms): 373 s on 16 vCPUs (AMD EPYC)."]}